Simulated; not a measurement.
{"formula": "SrTiO3", "space_group": "P2_1/m", "property": "Bader charges", "method": {"name": "r²SCAN, with Bader's analysis of the density", "program": "our DFT code", "known_error": "In our tests on over 100 crystals, our DFT code's and VASP's mean charges of an element differed by 0.01 e in the median, and by about 0.3 e at most, in perchlorates, where our DFT code's match a calculation with all the electrons."}, "notes": ["Sites are numbered by element in the order of the structure's list, and are given only where an element's atoms differ by 0.05 e or more.", "A Bader charge is not an oxidation state: in a salt it's usually smaller, and in an alloy it also counts how the atoms share the space.", "Our own script averages the atoms' charges, and gives any maximum of the density on a bond between two like atoms of a non-metal or metalloid to those atoms.", "The remaining notes are on the crystal's structure and ground state.", "In a wide-gap oxide of Ti, V, Nb, Ta, Mo or W, the gap in r²SCAN is typically 0 to 15% below the measured edge of absorption, by our tests."], "caution": "The crystal's structure or ground state is in some doubt; see the notes after the results.", "structure": {"cell": {"a": 5.807, "b": 3.863, "c": 7.85, "beta": 111.88}, "sites": [["Sr", "2e", 0.0531, 0.25, 0.3073], ["Ti", "2e", 0.4811, 0.25, 0.8385], ["O", "2e", 0.1928, 0.25, 0.6422], ["O", "2e", 0.5648, 0.25, 0.1097], ["O", "2e", 0.7456, 0.25, 0.7814]], "relaxed_in": "r²SCAN", "starting_structure": "a calculated one from the Open Quantum Materials Database"}, "values": {"mean_charges_e": {"Sr": 1.65, "Ti": 2.25, "O": -1.3}, "charges_of_unlike_sites_e": {"O1": -1.31, "O2": -1.32, "O3": -1.26}, "mean_basin_volumes_Å3": {"Sr": 18.3, "Ti": 7.9, "O": 18.2}}, "ground_state": {"method": "r²SCAN", "program": "our DFT code", "energy_above_hull_meV_per_atom": 82, "magnetic_order": "none"}, "notes_on_the_results": {"notes": ["The remaining notes are on the crystal's structure and ground state.", "The crystal lies 82 meV per atom above another structure of this formula, one from the Materials Project in space group I4/mcm."]}, "run_times": {"this_property": ["Our DFT code, r²SCAN single point with Bader charges (10 atoms, 240 k-points): 15 s on 4 vCPUs (AMD EPYC)."]}}